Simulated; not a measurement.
{"formula": "MgAl2C2", "space_group": "P-3m1", "property": "point defect", "of": {"defect": "Li on Mg's site"}, "method": {"name": "r²SCAN supercell at one k-point, searched from several starting structures in PBEsol, corrected for its size, and set against HSE06's band edges", "program": "VASP 6.6.1, with our DFT code for the band edges and the permittivity, and pydefect 0.10.1 for the correction", "known_error": "Twenty-four acceptors' levels were 0.26 eV from measured ones on average, and mostly too deep; formation energies were 0.5 eV off for Schottky and Frenkel pairs, nearly all in halides, and a like calculation of neutral oxygen vacancies was 0.8 eV off."}, "notes": ["Charges from +1 to −1 were calculated, in a supercell of 90 atoms whose images lie 10.1 Å apart. There, at one mean-value k-point, away from Γ, VASP relaxed eight defect structures with PBEsol, and then, with r²SCAN, the best at each charge that the defect held. A relaxation stops, often at its first step in the second functional, once it is predicted to gain under 4 meV more in the first or 8 meV in the second, and that gain is counted. One that runs out of steps may have up to 50 meV left. The size correction (after Kumagai and Oba) uses a static permittivity of 15 to 30 by axis.", "Aligned by the mean electrostatic potential, HSE06's valence-band top lies 0.42 eV below r²SCAN's, and its conduction-band bottom 0.04 eV below r²SCAN's, whose gap is 2.12 eV with the supercell's settings. Unless it is said below, a deep level stays put while those edges move, so its depth changes by that edge's shift.", "The remaining notes are on the crystal's structure and ground state.", "The gap in r²SCAN is typically 20 to 30% too narrow, by our tests."], "caution": "Some of these results are doubtful; see the notes after them.", "structure": {"cell": {"a": 3.373, "c": 5.785}, "sites": [["Mg", "1a", 0, 0, 0], ["Al", "2d", "1/3", "2/3", 0.3506], ["C", "2d", "1/3", "2/3", 0.7296]], "relaxed_in": "r²SCAN", "starting_structure": "a measured one from the Crystallography Open Database"}, "values": {"host_band_gap_eV": 2.49, "stable_charges": [0, -1], "transition_levels": [{"charges": "0/-1", "above_valence_band_eV": 0.02, "below_conduction_band_eV": 2.47, "kind": "shallow acceptor"}], "formation_energy_with_fermi_level_at_valence_band_top_eV": {"0": 1.51, "-1": 1.54}, "formation_energy_with_fermi_level_in_mid_gap_eV": 0.29, "growth_for_these_energies": {"favours_the_defect": "most", "chemical_potentials_from_elements_at_0_K_eV": {"Li": -0.31, "Mg": -0.17}, "in_equilibrium_with": ["elemental C", "solid Al₄C₃ from the Materials Project", "solid LiAlC from Alexandria"]}}, "ground_state": {"method": "r²SCAN", "program": "our DFT code", "energy_above_hull_meV_per_atom": 0, "magnetic_order": "none"}, "notes_on_the_results": {"notes": ["The level (0/−1) is shallow: no deeper state of its hole was found by a search that began in PBEsol, and a hydrogen-like model with a calculated band mass of 0.62 free-electron masses binds it by roughly 0.023 eV.", "At a charge of −1, it has 6 C at 2.52 to 2.56 Å and 6 Al at 2.76 Å, where Mg had 6 C at 2.50 Å and 6 Al at 2.81 Å.", "With the Fermi level less than 0.96 eV below the conduction-band bottom its energy is below zero, so it would form until it had pushed the Fermi level back.", "Only the nearest neighbours are listed, so longer bonds may be left out. HSE06 often makes so wide a gap too narrow, by a few tenths of an eV or, in the widest, by over 2 eV, so levels may lie further from one edge or both than is given, and one just inside the true gap may be missed. The edges' error also passes into the formation energies of charged states, and of those with a shallow or localised carrier."]}, "run_times": {"this_property": ["Our DFT code, r²SCAN single point (5 atoms, 196 k-points): 5 s on 4 vCPUs (AMD EPYC).", "Our DFT code, HSE06 single point with band energies (5 atoms, 196 k-points, bands at 3 k-points): 16 s on 16 vCPUs (AMD EPYC).", "Our DFT code, r²SCAN single point with band energies (5 atoms, 375 k-points, bands at 4 k-points): 3 s on 4 vCPUs (Intel Xeon 6975P-C).", "Our DFT code, r²SCAN DFPT Γ-point phonons, permittivity and Born charges with their ground state (5 atoms, 196 k-points, further k-points of its own for the field's response): 10 s on 4 vCPUs (AMD EPYC 9R45).", "pydefect, finite-size charge corrections, 8 runs: 2 to 3 s each on 4 vCPUs (AMD EPYC), summing to 19 s.", "Its runs, timed or not, include those on the perfect crystal, and any on an element, but not those behind its hull of competing phases."]}}